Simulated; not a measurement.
{"formula": "RbGdMnS3", "space_group": "Cmcm", "property": "relaxed structure and formation energy", "method": {"name": "r²SCAN+rVV10", "program": "dft"}, "notes": ["A learned potential took the relaxation's first steps, and DFT finished it. No distortion of lower symmetry was looked for, except any that an order of spins or orbitals brings, so the crystal may be unstable against one.", "The hull is built from a list of measured and predicted phases of these elements, in the same method. Most of those were relaxed by a learned potential and then loosely by DFT, which in a few left the potential's cell as it was.", "In our tests the cohesive energies of 22 transition metals missed by 0.4 eV per atom on average, and a compound carries its elements' errors in proportion.", "A label such as S1 counts that element's sites, in the structure's order.", "Our list of phases has no other structure of this formula, so none was compared.", "Its gap is called direct or indirect in the zone of the magnetic cell, which is twice as large as the crystal's primitive cell and folds its bands.", "Without a U, the gap in r²SCAN+rVV10 of a compound with moments on an open d shell can be several times too narrow.", "r²SCAN+rVV10 can choose the wrong magnetic order, or give one to a crystal that really has none."], "structure": {"cell": {"a": 4.051, "b": 14.451, "c": 10.717}, "sites": [["Rb", "4c", 0, 0.2607, 0.25], ["Gd", "4a", 0, 0, 0], ["Mn", "4c", 0, 0.5392, 0.25], ["S", "4c", 0, 0.9458, 0.25], ["S", "8f", 0, 0.3774, 0.5621]], "relaxed_in": "r²SCAN+rVV10", "before_relaxation": {"source": "a calculated one from the Open Quantum Materials Database", "space_group": "Cmcm", "cell": {"a": 4.077, "b": 14.791, "c": 10.732}, "sites": [["Rb", "4c", 0, 0.2579, 0.25], ["Gd", "4a", 0, 0, 0], ["Mn", "4c", 0, 0.5367, 0.25], ["S", "4c", 0, 0.9432, 0.25], ["S", "8f", 0, 0.3808, 0.5643]]}}, "values": {"formation_energy_eV_per_atom": -1.785, "energy_above_hull_meV_per_atom": 12, "cohesive_energy_eV_per_atom": 4.75, "band_gap_eV": 1.99, "gap_is_direct": false, "least_direct_gap_eV": 2.03, "density_g_per_cm3": 4.17, "volume_Å3_per_atom": 26.14, "magnetic_order": "antiferromagnetic", "kind_of_order_is_decided_in_this_method": true, "net_moment_μB_per_formula_unit": 0.0, "dimensions_of_bonding": 3, "is_polar": false, "nearest_neighbours_Å": {"Mn–S": 2.35, "Gd–S": 2.77, "Rb–S": 3.35}, "neighbours": {"Rb": "8 S (2 at 3.35, 4 at 3.48 and 2 at 3.75 Å)", "Gd": "6 S (4 at 2.77 and 2 at 2.79 Å) and 4 Mn at 3.41 Å [GdS₆ octahedron, angles 86 to 94°]", "Mn": "4 S (2 at 2.35 and 2 at 2.43 Å) and 4 Gd at 3.41 Å [MnS₄ tetrahedron, angles 107 to 118°]", "S1": "2 Mn at 2.43 Å (113° apart), 2 Gd at 2.79 Å and 2 Rb at 3.35 Å", "S2": "1 Mn at 2.35 Å, 2 Gd at 2.77 Å and 3 Rb (2 at 3.48 and 1 at 3.75 Å)"}, "shortest_distances_of_other_pairs_Å": {"Rb–Mn": 3.79}, "lowest_mixture_of_other_formulas": [{"formula": "Rb2Mn3S4", "space_group": "Ibam", "share_of_atoms": 0.5, "formation_energy_eV_per_atom": -1.315, "structure_is_from": "the Materials Project"}, {"formula": "Gd2S3", "space_group": "Pnma", "share_of_atoms": 0.278, "formation_energy_eV_per_atom": -2.392, "structure_is_from": "the Materials Project"}, {"formula": "RbGdS2", "space_group": "R-3m", "share_of_atoms": 0.222, "formation_energy_eV_per_atom": -2.139, "structure_is_from": "the Materials Project"}], "energy_above_that_mixture_meV_per_atom": 12}, "notes_on_the_results": {"notes": ["Through its 6 S, Gd shares edges with 2 Gd and 4 Mn, and corners with 2 Gd (Gd–S–Gd 147°). Through its 4 S, Mn shares edges with 4 Gd, and corners with 2 Mn (Mn–S–Mn 113°). That count leaves out Rb.", "The formation energy is relative to bcc Rb, ferromagnetic hcp Gd, antiferromagnetic δ-Mn (lower in r²SCAN+rVV10 than its usual form) and orthorhombic S₈.", "The relaxed crystal is itself among the listed phases, one from OQMD."], "on_the_method": {"known_error": "On compounds with a large volume per atom in our tests, it missed measured formation enthalpies by 0.06 eV per atom and volumes by 1.7% on average. Its competing phases and elements may have used any of our builds. Put on one zero, their energies agreed within 0.13 meV per atom in nine of ten, but about one magnetic run in fifty ended in another state."}}, "run_times": {"relaxation_and_ground_state": ["The learned potential PET-OMat, first guess at the structure, which DFT may not use (12 atoms): 9 s on 4 vCPUs (AMD EPYC).", "r²SCAN+rVV10 single point, 5 runs (12 atoms, 48 k-points, spin-polarised): from 16 s to 40 s (both of those: light settings) on 4 vCPUs (Intel Xeon), summing to 2.3 min.", "r²SCAN+rVV10 single point, 9 runs (spin-polarised): from 4 s (12 atoms, 48 k-points, light settings) to 17 s (24 atoms, 72 k-points) on 16 vCPUs, summing to 1.8 min.", "r²SCAN+rVV10 relaxation, 2 runs (spin-polarised): 18 s (24 atoms, 20 k-points, 4 steps) and 22 s (12 atoms, 48 k-points, 6 steps) on 16 vCPUs.", "r²SCAN+rVV10 single point with band energies, 3 runs (24 atoms, 72 k-points, spin-polarised): from 22 s (bands at 10 k-points) to 2.3 min (bands at 69 k-points) on 16 vCPUs, summing to 3.2 min.", "Together these used 99 vCPU-minutes."]}}